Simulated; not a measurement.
{"formula": "ScAuGe", "space_group": "P6_3mc", "property": "Seebeck coefficient against doping and temperature", "of": {"carriers": "electrons"}, "method": {"name": "Boltzmann equation at a constant relaxation time, on r²SCAN's bands with spin–orbit coupling", "program": "The DFT code and BoltzTraP2 26.3.1", "known_error": "In our tests on six undoped semimetals at 300 K, it had the wrong sign in four, and missed the measured coefficients by 9 to 177 μV/K. In later tests with the DFT code on ScAs and WSi₂, whose bands overlap by over 1 eV, it had the right signs, and missed their small coefficients by up to 7 μV/K. Our only test on a doped crystal whose bands overlap by over 0.1 eV in r²SCAN was Cu₃SbSe₄, which is really a semiconductor, and there it missed measured coefficients by up to 340 μV/K."}, "notes": ["BoltzTraP2 interpolated the bands from 679 k-points that symmetry leaves distinct, and misses further points near the edges by about 2 meV.", "Each mass is that of one parabolic band with as many electrons and the same conductivity or Seebeck coefficient. Those are of the electrons alone, and count the undoped crystal's own among them.", "The values without an axis are for grains of all orientations side by side.", "While one sign of carrier conducts, the coefficient depends on how the relaxation time changes with energy, and not on its length. The second set of values has scattering in proportion to the density of states, which in doped crystals missed measurements by more, nearly always falling short, and sometimes had the wrong sign. Among undoped semimetals it had the measured sign in CoSi, NbP, NbAs, TaAs and ScAs, but on r²SCAN's bands not in Fe₂VAl.", "Doping only moves the Fermi level in the static crystal's bands, which is crude at 10²¹ per cm³. Phonon drag and polarons are left out, and whether the crystal can be so doped or so heated isn't calculated."], "caution": "Some of these results are doubtful; see the notes after them.", "values": {"net_doping_per_cm3": [1e+18, 1e+19, 1e+20, 1e+21], "seebeck_coefficient_microvolt_per_K": {"300 K": [-6, -7, -14, -48], "600 K": [4, 3, -3, -47], "900 K": [13, 12, 7, -34]}, "seebeck_coefficient_with_scattering_by_density_of_states_microvolt_per_K": {"300 K": [68, 70, 85, 170], "600 K": [40, 41, 49, 108], "900 K": [26, 26, 32, 77]}, "seebeck_coefficient_by_axis_microvolt_per_K": {"a": {"300 K": [8, 7, 3, -22], "600 K": [20, 19, 16, -12], "900 K": [27, 27, 25, 3]}, "c": {"300 K": [-73, -75, -90, -109], "600 K": [-67, -69, -85, -134], "900 K": [-46, -48, -62, -127]}}, "conductivity_over_relaxation_time_1e18_per_ohm_m_s": {"300 K": [26, 26, 26, 33], "600 K": [32, 32, 32, 35], "900 K": [38, 38, 37, 39]}, "conductivity_over_relaxation_time_by_axis_1e18_per_ohm_m_s": {"a": {"300 K": [33, 33, 32, 34], "600 K": [39, 39, 39, 38], "900 K": [46, 46, 45, 42]}, "c": {"300 K": [13, 13, 15, 30], "600 K": [17, 17, 18, 31], "900 K": [22, 22, 23, 33]}}, "undoped_seebeck_coefficient_microvolt_per_K": {"300 K": -6, "600 K": 4, "900 K": 13}, "undoped_seebeck_coefficient_with_scattering_by_density_of_states_microvolt_per_K": {"300 K": 68, "600 K": 40, "900 K": 26}, "undoped_seebeck_coefficient_by_axis_microvolt_per_K": {"a": {"300 K": 8, "600 K": 20, "900 K": 27}, "c": {"300 K": -73, "600 K": -67, "900 K": -46}}, "undoped_conductivity_over_relaxation_time_1e18_per_ohm_m_s": {"300 K": 26, "600 K": 32, "900 K": 38}, "undoped_conductivity_over_relaxation_time_by_axis_1e18_per_ohm_m_s": {"a": {"300 K": 33, "600 K": 39, "900 K": 46}, "c": {"300 K": 13, "600 K": 17, "900 K": 22}}, "undoped_carriers_of_each_sign_per_cm3": {"300 K": 2e+20, "600 K": 2.8e+20, "900 K": 3.9e+20}, "fermi_level_above_the_conduction_band_bottom_eV": {"300 K": [-0.03, -0.03, -0.02, 0.03], "600 K": [-0.08, -0.08, -0.07, 0.0], "900 K": [-0.14, -0.14, -0.12, -0.04]}, "conductivity_mass_in_electron_masses": {"300 K": [2.2, 2.2, 2.2, 2.3], "600 K": [2.4, 2.4, 2.4, 2.4], "900 K": [2.5, 2.5, 2.5, 2.6]}, "seebeck_mass_in_electron_masses": {"300 K": [7.5, 7.5, 7.5, 6.9], "600 K": [5.9, 5.9, 5.9, 5.6], "900 K": [4.8, 4.8, 4.8, 4.6]}, "highest_power_factor_over_relaxation_time_1e10_W_per_m_K2_s": {"300 K": 7.6, "600 K": 7.9, "900 K": 4.5}, "doping_at_that_power_factor_per_cm3": {"300 K": 1e+21, "600 K": 1e+21, "900 K": 1e+21}, "seebeck_coefficient_at_that_power_factor_microvolt_per_K": {"300 K": -48, "600 K": -47, "900 K": -34}, "overlap_of_these_bands_eV": 0.42}, "structure": {"cell": {"a": 4.324, "c": 6.914}, "sites": [["Sc", "2a", 0, 0, 0], ["Au", "2b", "1/3", "2/3", 0.1949], ["Ge", "2b", "1/3", "2/3", 0.7979]], "relaxed_in": "r²SCAN", "starting_structure": "a measured one from the Crystallography Open Database"}, "ground_state": {"method": "r²SCAN", "program": "dft", "energy_above_hull_meV_per_atom": 0, "magnetic_order": "none"}, "notes_on_the_results": {"notes": ["The undoped crystal's own electrons and holes change the coefficient by 10 μV/K or more up to 10²¹ per cm³ at 300 K, up to 10²¹ at 600 K and up to 10²¹ at 900 K, and the second set's often at heavier doping and lower temperature too. Those values, of which some even have their sign reversed, hang on the overlap, and on giving electrons and holes the same relaxation time. r²SCAN can close a real gap. HSE06 gives these bands no gap.", "The bands have an overlap of 0.42 eV, against an overlap of 0.38 eV without spin–orbit coupling. A narrow gap or an overlap can change much with the method, and these results with it.", "Within 0.3 eV of their bottom, the conduction bands have minima at a point near k = (0.34, 0, 0) (one valley, in one spin–orbit branch), at a point near k = (0.36, 0, 0) (6 valleys, in one spin–orbit branch) and at a point near k = (0, 0, 0.28) (2 valleys, 0.15 eV higher). Here k is in the reciprocal axes of the conventional cell. Valleys with a barrier of under 15 meV between them count as one. Where the coupling parts the spins, a valley that is named for a point may lie beside it.", "If the real crystal has a gap, even HSE06 may leave it too narrow or closed, since the structure was relaxed without one, which can move the bonds that set it.", "The undoped values hang on the overlap, and the coefficient above all on the assumption that electrons and holes have the same relaxation time. At 300 K the two sets disagree even in its sign, so the bands alone don't settle it.", "The highest power factor is sought among the dopings of 10¹⁷ to 10²¹ per cm³ that give the coefficient the carriers' own sign, and leave the Fermi level within 0.5 eV of the overlap. At 300, 600 and 900 K it is still rising at one of those limits. At 300, 600 and 900 K its coefficient is under 100 μV/K in size, so the carriers' own conduction of heat would leave a poor thermoelectric."]}, "run_times": {"this_property": ["r²SCAN+SOC single point with band energies, 4 runs (6 atoms, 600 k-points): from 19 s (bands at 48 k-points) to 40 s (bands at 199 k-points) on 16 vCPUs (AMD EPYC), summing to 2.3 min.", "BoltzTraP2, band interpolation and Boltzmann transport (6 atoms, 20 bands, 679 irreducible k-points): 73 s on 4 vCPUs (AMD EPYC).", "BoltzTraP2, band interpolation and search for valleys (6 atoms, 20 bands, 679 irreducible k-points): 51 s on 4 vCPUs (AMD EPYC).", "Together these used 45 vCPU-minutes."]}}